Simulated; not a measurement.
{"step": "Al(CH3CH(CH2)CH3)* + H* → Al* + CH3CH(CH3)CH3*", "abbreviations": {"CH3CH(CH2)CH3": "isobutyl, C4H9"}, "face": "Al₃Ta(110)", "about": "Part of a network of reactions for the thermal atomic layer deposition of Al3Ta on itself. The slab was cut from the crystal at rev-vdW-DF2's lattice (a = 3.846, c = 8.550 Å), and is 8.1 Å thick, with its lowest 57% of atoms held and Al outermost. In rev-vdW-DF2 it had the lowest surface energy of 23 endings of 9 low-index faces that aren't polar, each in its smallest cell, at chemical potentials midway between those of the film's equilibria with its two neighbouring solids. In rev-vdW-DF2's tests of this slab with Cl, CO and an adatom, a finer k-mesh than the energies' moved an energy of adsorption by up to 0.01 eV (0.7%), a wider cell (where the site was the same) by 0.01 eV (0.6%), and more held layers by 0.04 eV (2.3%), where the percentages are of those energies' mean size.", "method": "Plane-wave PAW DFT in our DFT code. rev-vdW-DF2 made the structures and vibrations, from starts that learned potentials proposed, and r²SCAN+rVV10, optB88-vdW and RPBE are single points on those structures. optB88-vdW is close kin to rev-vdW-DF2, so their agreement shows little, and RPBE has no dispersion, so it binds large fragments too weakly. A star marks what is adsorbed. Each fragment is alone in its cell on a clean face, where a film that grows is crowded and rough. Energies are electronic, with no zero-point energy unless they say so. The slab is Al66Ta18, with its lowest 48 atoms held, in a cell of 1.40 nm² by 27.5 Å, with a dipole correction. Its k-mesh is 2×2 shifted for structures and 3×3 for energies, which are extrapolated from a Gaussian smearing of 0.2 eV. Each energy had a search for lower electronic states. rev-vdW-DF2's also tested for a magnet, and the other methods have spin only where it found one. Wavenumbers are with the slab held still, so by the reduced mass the stretch of a bond to one of its atoms is too low, by up to about half where that atom is much the lighter. Reactants and products are each at their lowest found, and apart, from runs that aren't among those timed here. Atoms count as bonded within 1.22 times the sum of their covalent radii plus 0.1 Å, and hollows of different stacking aren't told apart.", "search": "The learned potential PET-MAD began 18 scans and 40 guesses with the bonds half made, and refined the lowest, which it also tried at 24 other places. Another learned potential climbed from 32 copies of the lowest tops. DFT tried 4 of the lowest paths, and a lower one may exist. Moves between sites and conformers are taken to be faster than the step. One calculator jumped between all these structures, which is the likely cause of any warning on its trajectory's energy.", "known_errors": ["Against 15 barriers of small molecules on Ru, Rh, Ir and NiAl, derived from measurements (three are those of functionals that match molecular beams, one of them RPBE), the mean absolute error was 0.41 eV (46% of the mean size) in rev-vdW-DF2, 0.50 (55%) in r²SCAN+rVV10, 0.35 (39%) in optB88-vdW and 0.16 (18%) in RPBE. On average rev-vdW-DF2 put the 7 from the gas 0.56 eV (77%) too low, the 5 splittings on the surface 0.29 eV (31%) too low and the 3 recombinations 0.28 eV (22%) too high. In rev-vdW-DF2, 29 differences between them of over 0.2 eV (0.87 on average) were 58% off, and 86% had the right sign. So rev-vdW-DF2 missed our pass mark (0.2 eV and 25%, with differences under 50% off and 85% right in sign). RPBE met it. Trends between faces are barely tested. No measured case had a halogen, a precursor or a large ligand, or was on Mo or a silicide.", "In all 26 whole reactions that were checked against tabulated enthalpies (of metal halides, carbonyls and RuO₄), all four methods put the way from the gaseous precursor to the film too far uphill, by a mean 1.6 to 1.9 eV a molecule (47% to 57% of the mean size). Their spread doesn't show this error, and how it's shared among the steps is unknown.", "A random 162 steps were searched again on PET-MAD alone, about three times as hard and from another seed. In rev-vdW-DF2 its top was over 0.1 eV lower (about 14% of a typical barrier) in 24, and that much higher in 11. Only 10 of the lower ones were converged saddles that lead to the products, and those were at most 0.5 eV lower.", "As a test of the program alone, VASP made r²SCAN+rVV10 single points on the same structures for 1099 steps of smaller fragments without spin. Its barriers differed from our DFT code's by a mean 0.004 eV (0.6% of their mean size), and by at most 0.03."], "outcome": "The top is a saddle that was converged on DFT's forces, with a negative curvature along its mode. DFT relaxations from its two sides gave the structures before and after it. Those could stop at 0.05 eV/Å, so either may be a shelf and no true minimum.", "top_above_the_reactants_eV": {"rev-vdW-DF2": 1.28, "r²SCAN+rVV10": 1.39, "optB88-vdW": 1.34, "RPBE": 1.35, "range": "0.11 eV, 8% of their mean size (0.11 eV without RPBE)"}, "reaction_energy_eV": {"rev-vdW-DF2": -0.65, "r²SCAN+rVV10": -0.6, "optB88-vdW": -0.65, "RPBE": -0.78, "range": "0.18 eV, 27% of their mean size (0.05 eV without RPBE)", "signs": "agree"}, "rates": {"about": "By transition-state theory, at kT/h over the highest in free energy of the top and the two sides, with no tunnelling, diffusion or count of equivalent paths. Where two fragments meet, a constant is per site, and is to be multiplied by both coverages. The adsorbate's atoms vibrate harmonically on a rigid slab, with imaginary modes and those under 50 cm⁻¹ raised to that, which understates the entropy of what is loosely bound.", "°C": [200, 300, 400], "forward": {"rev-vdW-DF2_zero_point_change_to_the_top_eV": -0.01, "rev-vdW-DF2_prefactor_over_the_top_at_300_°C_per_s": "5.7e+12", "log10_rate_constant_per_s": {"rev-vdW-DF2": [-0.9, 1.5, 3.2], "r²SCAN+rVV10": [-2.0, 0.6, 2.4], "optB88-vdW": [-1.5, 1.1, 2.8], "RPBE": [-1.6, 1.0, 2.8], "range": [1.1, 0.9, 0.8], "range_without_RPBE": [1.1, 0.9, 0.8]}}, "backward": {"rev-vdW-DF2_zero_point_change_to_the_top_eV": -0.15, "rev-vdW-DF2_prefactor_over_the_top_at_300_°C_per_s": "3.7e+11", "log10_rate_constant_per_s": {"rev-vdW-DF2": [-7.4, -4.1, -1.7], "r²SCAN+rVV10": [-8.1, -4.6, -2.2], "optB88-vdW": [-7.9, -4.5, -2.1], "RPBE": [-9.5, -5.8, -3.2], "range": [2.1, 1.7, 1.5], "range_without_RPBE": [0.7, 0.5, 0.5]}}}, "in_rev-vdW-DF2": {"apart": {"Al(CH3CH(CH2)CH3)*": "Al to 3 Al and 1 Ta", "H*": "H to 2 Al", "Al*": "Al to 5 Al", "CH3CH(CH3)CH3*": "no bond to the slab"}, "along_the_path": {"before": {"eV_against_the_top_on_the_structures_mesh": -1.92, "parting_Al1–C2_Å": 1.98, "forming_C2–H15_Å": 2.98, "bonded": "Al to 3 Al and 1 Ta; H to 1 Al"}, "top": {"eV_against_the_top_on_the_structures_mesh": 0.0, "parting_Al1–C2_Å": 2.24, "forming_C2–H15_Å": 1.5, "bonded": "Al to 3 Al and 1 Ta; H to 1 Al"}, "after": {"eV_against_the_top_on_the_structures_mesh": -1.98, "parting_Al1–C2_Å": 4.71, "forming_C2–H15_Å": 1.1, "bonded": "Al to 5 Al"}}, "at_the_top": {"bonds_to_the_slab_Å": {"Al1–Al(s)": [2.51, 2.7, 3.11], "Al1–Ta(s)": [2.75], "H15–Al(s)": [2.02]}, "own_bonds_Å": {"Al1–C2": 2.24, "C2–C5": 1.54, "C5–C7": 1.53, "C5–C11": 1.53, "Al1–H15": 1.79}, "bader_charge_e": "not given, as its basins were doubtful", "work_function_eV": {"clean": 4.01, "with_it": 3.83}, "d_band_centre_of_the_bonded_atoms_when_clean_eV": 0.47, "largest_move_of_a_slab_atom_Å": 0.34, "wavenumbers_cm-1": "1300i 32 55 73 89 104 169 193 217 244 289 320 356 401 493 556 787 846 897 919 939 1004 1027 1116 1151 1176 1299 1304 1347 1364 1378 1431 1435 1447 1453 1468 2848 2898 2920 2927 2984 2992 2994 2998 3002", "structure_Å": "Al1 0.00 0.00 1.38; C2 1.45 -0.14 3.08; H3 1.14 -1.20 3.14; H4 0.97 0.41 3.90; C5 2.99 -0.09 3.16; H6 3.39 -0.24 2.14; C7 3.54 -1.22 4.04; H8 4.64 -1.19 4.07; H9 3.17 -1.14 5.07; H10 3.23 -2.21 3.65; C11 3.47 1.27 3.66; H12 3.06 2.10 3.05; H13 4.57 1.35 3.63; H14 3.15 1.43 4.71; H15 1.49 0.81 1.93; Ta(s) 0.29 -0.48 -1.31; Al(s) -1.18 1.91 0.26; Al(s) -1.10 -2.55 -0.01; Al(s) 1.63 1.76 0.15"}}, "notes_on_the_results": {"doubts": ["The minimum just before the top, with the reactants side by side, lies 0.61 eV below them apart, so the barrier from there is that much higher."]}, "run_times": ["a search for a fragment's poses with the learned potential PET-MAD (98 atoms): 862 s on 16 vCPUs (Intel Xeon).", "a search for a step's saddles with the learned potential PET-MAD (99 atoms): 3,141 s on 16 vCPUs (Intel Xeon).", "rev-vdW-DF2 search for a saddle and its ends in our DFT code, with the learned potential PET-MAD choosing the steps, 2 runs (99 atoms): 1,626 to 2,358 s each on 16 vCPUs (Intel Xeon).", "rev-vdW-DF2 relaxation of a slab in our DFT code (84 atoms): 35 s on 16 vCPUs (AMD EPYC).", "rev-vdW-DF2 single point on a slab in our DFT code, with a search for lower electronic states, 3 runs (84 to 99 atoms): 17 to 232 s each on 16 vCPUs (AMD EPYC).", "r²SCAN+rVV10 single point on a slab in our DFT code, with a search for lower electronic states, 2 runs (84 to 99 atoms): 101 to 171 s each on 16 vCPUs (AMD EPYC).", "optB88-vdW single point on a slab in our DFT code, with a search for lower electronic states, 2 runs (84 to 99 atoms): 38 to 65 s each on 16 vCPUs (AMD EPYC).", "RPBE single point on a slab in our DFT code, with a search for lower electronic states, 2 runs (84 to 99 atoms): 43 to 115 s each on 16 vCPUs (AMD EPYC, Intel Xeon).", "searches for saddles and their ends with a learned potential, and not DFT (99 atoms): 20 s on one shared H100.", "rev-vdW-DF2 force constants of an adsorbate by finite differences in our DFT code, 3 runs (99 atoms): 449 to 800 s each on 16 vCPUs (AMD EPYC, Intel Xeon)."]}